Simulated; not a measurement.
{"formula": "RbPuO(AsO4)", "space_group": "C2/c", "property": "magnetic ground state among collinear orders", "method": {"name": "r²SCAN", "program": "dft", "known_error": "On compounds of Ce, Yb and the actinides in our tests, it told rightly whether a magnet has a net moment or is an antiferromagnet in 29 of 41, and gave moments to 30 of 43 that have no magnetic order."}, "notes": ["The moments are spins alone, and a site's is that within a sphere whose radius is about 0.4 of its atom's shortest bond.", "A label such as O1 counts that element's sites, in the structure's order.", "The values with spin–orbit coupling rest on a further run, with no atom moved and the spins started along c. All the others leave it out. A small change in an actinide's spin doesn't show that the coupling matters little.", "A partly filled 5f shell has several states in r²SCAN, and a calculation can end in one that is up to 0.1 eV per atom above the lowest, with another gap and another ranking of the magnetic orders.", "The moments on plutonium are the spins alone, without the orbital moment, which opposes the spin and is usually as large or larger. The real moments on plutonium, and their order, may be quite different, or they may vanish.", "r²SCAN puts the filled 5f levels of plutonium too high and the empty ones too low, so the real gap may be much wider than r²SCAN's, as it was by 1.5 to 2 eV in our tests of three dioxides.", "With spin–orbit coupling a gap in r²SCAN is usually too narrow, so it needn't be nearer the real one than the gap without."], "caution": "Some of these results are doubtful; see the notes after them.", "structure": {"cell": {"a": 7.511, "b": 10.01, "c": 7.952, "beta": 115.59}, "sites": [["Rb", "4e", 0, 0.3354, 0.25], ["Pu", "4a", 0, 0, 0], ["As", "4e", 0, 0.6888, 0.25], ["O", "4e", 0, 0.0617, 0.25], ["O", "8f", 0.0839, 0.2134, 0.6246], ["O", "8f", 0.1823, 0.4125, 0.8953]], "relaxed_in": "r²SCAN", "starting_structure": "a calculated one from the Alexandria database"}, "values": {"magnetic_order": "ferromagnetic", "kind_of_order_is_decided_in_this_method": false, "net_moment_μB_per_formula_unit": 4.0, "magnetisation_T": 0.35, "site_moments_μB": {"Pu": 3.46, "O1": -0.11}, "with_spin_orbit": {"sizes_of_spin_moments_μB": {"Pu": 3.31}, "net_spin_moment_μB_per_formula_unit": 3.86}, "without_it_on_the_same_k_points": {"sizes_of_spin_moments_μB": {"Pu": 3.46}, "net_spin_moment_μB_per_formula_unit": 4.0}, "list_of_orders": [{"order": "parallel spins", "energy_meV_per_magnetic_atom": 0}, {"order": "spins opposed in none of the Pu–Pu pairs at 3.98 Å and half at 6.26 Å", "energy_meV_per_magnetic_atom": 0.2}, {"order": "spins opposed in none of the Pu–Pu pairs at 3.98 Å and all at 6.26 Å", "energy_meV_per_magnetic_atom": 0.5}, {"order": "spins opposed in half of the Pu–Pu pairs at 3.98 Å and half at 6.26 Å", "energy_meV_per_magnetic_atom": 14.2}, {"order": "spins opposed in all of the Pu–Pu pairs at 3.98 Å and all at 6.26 Å", "energy_meV_per_magnetic_atom": 26}]}, "ground_state": {"method": "r²SCAN", "program": "dft", "energy_above_hull_meV_per_atom": 27}, "notes_on_the_results": {"notes": ["By their coarse meshes of k-points, the list's energies can be several meV off.", "The magnetic order is undecided, since the lowest states are too close to rank with confidence. One of them has opposed spins and no net moment, and the values are for another. The pairs that O bridges at over 140° are Pu–O–Pu at 3.98 Å (145°).", "This is the lowest state found from nine collinear starts. The list's distances and energies, per Pu, are from rougher runs with fewer k-points, on the structure relaxed from parallel spins. With the full k-points, and relaxed only where that promised a gain, the best other state lies 0.3 meV per Pu higher. The list leaves out further states, from +14.3 up."]}}